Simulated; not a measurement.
{"formula": "NaNpO2(OH)2", "space_group": "P2_12_12_1", "property": "magnetic ground state among collinear orders", "method": {"name": "r²SCAN+U (U = 1 eV on Np)", "program": "dft", "known_error": "Our tests don't give its error for the magnetic order of a compound of Np or Pu, and it can choose the wrong order, or give one to a crystal that really has none."}, "notes": ["The moments are spins alone, and a site's is that within a sphere whose radius is about 0.4 of its atom's shortest bond.", "A label such as O3 counts that element's sites, in the structure's order.", "The values with spin–orbit coupling rest on a further run, with no atom moved and the spins started along c. All the others leave it out.", "The moments on neptunium are the spins alone, without the orbital moment, which opposes the spin and is usually as large or larger. The real moments on neptunium, and their order, may be quite different, or they may vanish.", "With spin–orbit coupling a gap in r²SCAN+U is usually too narrow, so it needn't be nearer the real one than the gap without."], "caution": "Some of these results are doubtful; see the notes after them.", "values": {"magnetic_order": "ferromagnetic", "kind_of_order_is_decided_in_this_method": false, "net_moment_μB_per_formula_unit": 2.0, "magnetisation_T": 0.26, "site_moments_μB": {"Np": 1.63, "O3": -0.09, "O4": -0.09}, "with_spin_orbit": {"sizes_of_spin_moments_μB": {"Np": 1.51}, "net_spin_moment_μB_per_formula_unit": 1.87}, "without_it_on_the_same_k_points": {"sizes_of_spin_moments_μB": {"Np": 1.63}, "net_spin_moment_μB_per_formula_unit": 2.0}, "list_of_orders": [{"order": "parallel spins", "energy_meV_per_magnetic_atom": 0}, {"order": "spins opposed in all of the Np–Np pairs at 3.96 Å, none at 4.16 Å and all at 5.94 Å", "energy_meV_per_magnetic_atom": 0.0}, {"order": "spins opposed in half of the Np–Np pairs at 3.96 Å, none at 4.16 Å and half at 5.94 Å", "energy_meV_per_magnetic_atom": 0.1}, {"order": "spins opposed in half of the Np–Np pairs at 3.96 Å, half at 4.16 Å and all at 5.94 Å", "energy_meV_per_magnetic_atom": 0.9}]}, "structure": {"cell": {"a": 6.076, "b": 7.594, "c": 7.8}, "sites": [["Na", "4a", 0.0422, 0.0619, 0.1743], ["Np", "4a", 0.0286, 0.2354, 0.6816], ["O", "4a", 0.0488, 0.9321, 0.5872], ["O", "4a", 0.1133, 0.5372, 0.6032], ["O", "4a", 0.1918, 0.7982, 0.2777], ["O", "4a", 0.2599, 0.7706, 0.9037], ["H", "4a", 0.1133, 0.8886, 0.481], ["H", "4a", 0.2565, 0.5583, 0.5517]], "relaxed_in": "r²SCAN+U (U = 1 eV on Np)", "starting_structure": "a measured one from the Crystallography Open Database"}, "ground_state": {"method": "r²SCAN+U", "program": "dft", "energy_above_hull_meV_per_atom": 0}, "notes_on_the_results": {"notes": ["By their coarse meshes of k-points, the list's energies can be several meV off.", "The lowest orders that were compared lie within 1 meV per magnetic atom of each other, so in this method the crystal would order only below about 10 K, if at all, unless other pairs of spins couple more strongly.", "The magnetic order is undecided, since the lowest states are too close to rank with confidence. One of them has opposed spins and no net moment, and the values are for another.", "This is the lowest state found from 13 collinear starts. The list's distances and energies, per Np, are from rougher runs with fewer k-points, on the structure relaxed from parallel spins. With the full k-points, and relaxed only where that promised a gain, the best other state lies within 0.1 meV per Np of it. The gap depends on the order: in r²SCAN+U and on the same k-points, another state, with opposed spins and no net moment, has a gap that is 0.15 eV wider. In the rougher runs, an opposed order at +1.9 meV per Np has a gap in r²SCAN+U that is 0.21 eV wider than parallel spins'. The list leaves out further states, from +0.9 up.", "The electrons with a U may settle in several states, and this is the lowest that a search found in this cell."]}}